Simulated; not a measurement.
{"formula": "Ta2IrS6", "space_group": "C2/m", "property": "one free layer's structure and bands, and the energy to peel it off the crystal", "method": {"name": "r²SCAN+rVV10", "program": "dft", "known_error": "In our tests its exfoliation energies lay within the wide scatter of measurements for three crystals and 35% under the one measurement for a fourth, and of gapless layers only graphene has been compared, whose work function it put 0.3 eV too low."}, "notes": ["The layer's values leave out spin–orbit coupling.", "The shortest contact between the crystal's layers is S–S.", "The layer was relaxed with about 14 Å of vacuum between its images, keeping its symmetry, and wasn't tested for distortions or unstable vibrations. Its cell is converged to about 0.3% by its stress, with any steps made between relaxations in fixed cells.", "The space group and the ground state are the bulk crystal's, as are the sizes of the errors in the later notes, though their warnings about the method hold for the layer too."], "structure": {"free_layer": {"layer_group_in_its_standard_setting": "c2/m11", "cell": {"a": 3.413, "b": 8.723, "gamma": 101.28}, "columns": ["element", "x", "y", "height_Å"], "atoms": [["Ir", 0.0, 0.0, 0.0], ["Ta", 0.6538, 0.3075, -0.007], ["Ta", 0.3462, 0.6925, 0.007], ["S", 0.1079, 0.2158, -1.578], ["S", 0.453, 0.906, -1.491], ["S", 0.7798, 0.5595, -1.383], ["S", 0.2202, 0.4405, 1.383], ["S", 0.547, 0.094, 1.491], ["S", 0.8921, 0.7842, 1.578]], "relaxed_in": "r²SCAN+rVV10"}, "bulk_crystal": {"cell": {"a": 12.259, "b": 3.413, "c": 9.673, "beta": 119.26}, "sites": [["Ir", "2a", 0, 0, 0], ["Ta", "4i", 0.3461, 0, 0.6925], ["S", "4i", -0.0063, 0, 0.247], ["S", "4i", 0.322, 0, 0.4143], ["S", "4i", 0.3443, 0, 0.9356]], "relaxed_in": "r²SCAN+rVV10", "starting_structure": "a calculated one from the Alexandria database"}}, "values": {"exfoliation_energy_meV_per_Å2": 20.9, "exfoliation_energy_meV_per_atom": 68, "layer_band_gap_eV": 0.0, "layer_states_at_fermi_level_per_eV_per_atom": 0.14, "layer_work_function_eV": 4.83, "layer_magnetic_order": "none", "layer_thickness_between_outermost_nuclei_Å": 3.16, "layer_strain_when_freed_percent": 0.0, "layer_spacing_in_the_crystal_Å": 6.05, "shortest_contact_between_layers_Å": 3.55}, "ground_state": {"method": "r²SCAN+rVV10", "program": "dft", "energy_above_hull_meV_per_atom": 59, "magnetic_order": "none"}, "run_times": {"this_property": ["r²SCAN+rVV10 single point, 11 runs (9 atoms): from 11 s (112 k-points, cell with vacuum) to 30 s (1,232 k-points) on 16 vCPUs (AMD EPYC), summing to 4.0 min.", "r²SCAN+rVV10 relaxation in a fixed cell, 3 runs (9 atoms, 112 k-points, cell with vacuum): from 14 s to 17 s (both of those: 5 steps) on 16 vCPUs (AMD EPYC), summing to 48 s.", "r²SCAN+rVV10 single point with band energies (9 atoms, 112 k-points, bands at 157 k-points, cell with vacuum): 18 s on 16 vCPUs (AMD EPYC).", "Together these used 81 vCPU-minutes."]}}